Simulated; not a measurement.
{"formula": "Nb2Te", "space_group": "P4/nmm", "property": "relaxed structure and formation energy", "method": {"name": "r²SCAN+rVV10", "program": "dft", "known_error": "On layered crystals in our tests, it missed measured formation enthalpies by 0.08 eV per atom and volumes by 1.9% on average. Its competing phases and elements may have used any of our builds. Put on one zero, their energies agreed within 0.13 meV per atom in nine of ten, but about one magnetic run in fifty ended in another state."}, "notes": ["A learned potential took the relaxation's first steps, and DFT finished it. No distortion of lower symmetry was looked for, except any that an order of spins or orbitals brings, so the crystal may be unstable against one.", "The values with spin–orbit coupling rest on a further run, with no atom moved. All the others leave it out.", "The hull is built from a list of measured and predicted phases of these elements, in the same method. Most of those were relaxed by a learned potential and then loosely by DFT, which in a few left the potential's cell as it was.", "In our tests the cohesive energies of 22 transition metals missed by 0.4 eV per atom on average, and a compound carries its elements' errors in proportion.", "The states at the Fermi level are averaged over about 0.1 eV.", "A label such as Nb1 counts that element's sites, in the structure's order.", "The formation energy is relative to bcc Nb and trigonal Te."], "values": {"formation_energy_eV_per_atom": -0.347, "energy_above_hull_meV_per_atom": 3, "cohesive_energy_eV_per_atom": 5.7, "band_gap_eV": 0.0, "states_at_fermi_level_per_eV_per_atom": 0.74, "unenhanced_sommerfeld_coefficient_mJ_per_K2_per_mol_of_atoms": 1.74, "density_g_per_cm3": 8.03, "volume_Å3_per_atom": 21.59, "magnetic_order": "none", "formation_energy_with_spin_orbit_eV_per_atom": -0.344, "band_gap_with_spin_orbit_eV": 0.0, "states_at_fermi_level_with_spin_orbit_per_eV_per_atom": 0.77, "dimensions_of_bonding": 2, "is_polar": false, "nearest_neighbours_Å": {"Nb–Te": 2.85, "Nb–Nb": 2.88}, "neighbours": {"Nb1": "13 Nb (9 at 2.88 to 3.08 and 4 at 3.48 Å) and 1 Te at 3.02 Å", "Nb2": "4 Te at 2.85 Å and 9 Nb (4 at 2.92, 1 at 3.08 and 4 at 3.48 Å)", "Te": "5 Nb (4 at 2.85 and 1 at 3.02 Å)"}, "lowest_mixture_of_other_formulas": [{"formula": "Nb3Te", "space_group": "Pm-3n", "share_of_atoms": 0.606, "formation_energy_eV_per_atom": -0.263, "structure_is_from": "the Materials Project"}, {"formula": "Nb7Te6", "space_group": "P-1", "share_of_atoms": 0.394, "formation_energy_eV_per_atom": -0.485, "structure_is_from": "the Materials Project"}], "energy_above_that_mixture_meV_per_atom": 3}, "structure": {"origin_choice": 2, "cell": {"a": 3.48, "c": 10.699}, "sites": [["Nb", "2c", 0.25, 0.25, 0.0704], ["Nb", "2c", 0.25, 0.25, 0.7825], ["Te", "2c", 0.25, 0.25, 0.3528]], "relaxed_in": "r²SCAN+rVV10", "before_relaxation": {"source": "a calculated one, made by putting other elements into a structure from the Materials Project or the Crystallography Open Database and relaxing it with the learned potential PET-OMat", "space_group": "P4/nmm", "origin_choice": 2, "cell": {"a": 3.496, "c": 10.966}, "sites": [["Nb", "2c", 0.25, 0.25, 0.0702], ["Nb", "2c", 0.25, 0.25, 0.786], ["Te", "2c", 0.25, 0.25, 0.349]]}}, "notes_on_the_results": {"notes": ["Through its 1 Te, Nb1 shares corners with 4 Nb (Nb–Te–Nb 60°). Through its 4 Te, Nb2 shares edges with 4 Nb, and corners with 8 Nb (Nb–Te–Nb 60 to 119°).", "The strongest bonds, judged by their lengths, form layers, and the shortest contact between those is Te–Te at 4.00 Å.", "Another structure of this formula, one built by analogy in space group C2/m, lies 3 meV per atom above the crystal, which counts as a tie, and its volume is about 4% smaller.", "The relaxed crystal is itself among the listed phases, one built by analogy with a form of Ta₂Se.", "Weak moments appear on a coarse mesh of k-points, but not on the finest."]}, "run_times": {"relaxation_and_ground_state": ["r²SCAN+rVV10 single point, 7 runs: from 5 s (6 atoms, 256 k-points, light settings) to 44 s (12 atoms, 128 k-points, spin-polarised, light settings) on 4 vCPUs (Intel Xeon), summing to 2.1 min.", "r²SCAN+rVV10 single point, 2 runs (12 atoms, 128 k-points, spin-polarised, light settings): 11 to 33 s each on 16 vCPUs (AMD EPYC).", "r²SCAN+rVV10 relaxation, 2 runs (6 atoms, 7 steps): 27 s (726 k-points) and 36 s (288 k-points, spin-polarised) on 4 vCPUs (Intel Xeon 6975P-C).", "r²SCAN+rVV10 relaxation, 2 runs (6 atoms, 726 k-points, spin-polarised, 6 steps): 15 to 57 s each on 16 vCPUs (AMD EPYC).", "r²SCAN+rVV10 single point with band energies (6 atoms, 384 k-points, bands at 175 k-points): 9 s on 4 vCPUs (Intel Xeon 6975P-C).", "r²SCAN+rVV10 single point with density of states (6 atoms, 144 k-points, 1,152-point k-mesh for the density of states): 11 s on 4 vCPUs (Intel Xeon 6975P-C).", "r²SCAN+rVV10+SOC single point with density of states (6 atoms, 144 k-points, 1,152-point k-mesh for the density of states): 13 s on 16 vCPUs (AMD EPYC).", "Together these used 48 vCPU-minutes."]}}